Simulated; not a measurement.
{"step": "MoO(OH)N* → MoO2N* + H*", "face": "β-Mo₂N(001)", "about": "Part of a network of reactions for the thermal atomic layer deposition of Mo2N on itself. The slab was cut from the crystal at rev-vdW-DF2's lattice (a = 4.244, c = 7.987 Å), and is 10.3 Å thick, with its lowest 67% of atoms held and Mo and N outermost. In rev-vdW-DF2 it had the lowest surface energy of 12 endings with the film's own formula, of 8 low-index faces that aren't polar, each in its smallest cell. In rev-vdW-DF2's tests of this slab with Cl, CO and an adatom, a finer k-mesh than the energies' moved an energy of adsorption by up to 0.03 eV (1.3%), a wider cell (where the site was the same) by 0.01 eV (0.4%), and more held layers by 0.01 eV (0.6%), where the percentages are of those energies' mean size. In rev-vdW-DF2 3.5% of the bulk crystal's phonon modes are imaginary, down to 125i cm⁻¹, so it may distort, though this slab didn't. By that functional's static energies this ending would take up more N wherever the film is stable, so a lone fragment here binds to a face that would probably be partly covered. Vibrations are taken on a rigid slab, so by the reduced mass the stretch of a bond to one of its N, other than H's, can be a quarter or more too low. The film is taken to be this form of the crystal, though it may grow in another, or be amorphous.", "method": "Plane-wave PAW DFT in our DFT code. rev-vdW-DF2 made the structures and vibrations, from starts that learned potentials proposed, and r²SCAN+rVV10, optB88-vdW and RPBE are single points on those structures. optB88-vdW is close kin to rev-vdW-DF2, so their agreement shows little, and RPBE has no dispersion, so it binds large fragments too weakly. A star marks what is adsorbed. Each fragment is alone in its cell on a clean face, where a film that grows is crowded and rough. Energies are electronic, with no zero-point energy unless they say so. The slab is Mo72N36, with its lowest 72 atoms held, in a cell of 1.08 nm² by 27.5 Å, with a dipole correction. Its k-mesh is 2×2 shifted for structures and 3×3 shifted for energies, which are extrapolated from a Gaussian smearing of 0.2 eV. Each energy had a search for lower electronic states. rev-vdW-DF2's also tested for a magnet, and the other methods have spin only where it found one. Wavenumbers are with the slab held still, so by the reduced mass the stretch of a bond to one of its atoms is too low, by up to about half where that atom is much the lighter. Reactants and products are each at their lowest found, and apart, from runs that aren't among those timed here. Atoms count as bonded within 1.22 times the sum of their covalent radii plus 0.1 Å, and hollows of different stacking aren't told apart.", "search": "The learned potential PET-MAD began 18 scans and 40 guesses with the bonds half made, and refined the lowest, which it also tried at 24 other places. Another learned potential climbed from 32 copies of the lowest tops. DFT tried 2 of the lowest paths, and a lower one may exist. Moves between sites and conformers are taken to be faster than the step. One calculator jumped between all these structures, which is the likely cause of any warning on its trajectory's energy.", "known_errors": ["Against 15 barriers of small molecules on Ru, Rh, Ir and NiAl, derived from measurements (three are those of functionals that match molecular beams, one of them RPBE), the mean absolute error was 0.41 eV (46% of the mean size) in rev-vdW-DF2, 0.50 (55%) in r²SCAN+rVV10, 0.35 (39%) in optB88-vdW and 0.16 (18%) in RPBE. On average rev-vdW-DF2 put the 7 from the gas 0.56 eV (77%) too low, the 5 splittings on the surface 0.29 eV (31%) too low and the 3 recombinations 0.28 eV (22%) too high. In rev-vdW-DF2, 29 differences between them of over 0.2 eV (0.87 on average) were 58% off, and 86% had the right sign. So rev-vdW-DF2 missed our pass mark (0.2 eV and 25%, with differences under 50% off and 85% right in sign). RPBE met it. Trends between faces are barely tested. No measured case had a halogen, a precursor or a large ligand, or was on Mo or a silicide.", "In all 26 whole reactions that were checked against tabulated enthalpies (of metal halides, carbonyls and RuO₄), all four methods put the way from the gaseous precursor to the film too far uphill, by a mean 1.6 to 1.9 eV a molecule (47% to 57% of the mean size). Their spread doesn't show this error, and how it's shared among the steps is unknown.", "A random 162 steps were searched again on PET-MAD alone, about three times as hard and from another seed. In rev-vdW-DF2 its top was over 0.1 eV lower (about 14% of a typical barrier) in 24, and that much higher in 11. Only 10 of the lower ones were converged saddles that lead to the products, and those were at most 0.5 eV lower.", "As a test of the program alone, VASP made r²SCAN+rVV10 single points on the same structures for 1099 steps of smaller fragments without spin. Its barriers differed from our DFT code's by a mean 0.004 eV (0.6% of their mean size), and by at most 0.03."], "outcome": "The top is a saddle that was converged on DFT's forces, with a negative curvature along its mode. DFT relaxations from its two sides gave the structures before and after it. Those could stop at 0.05 eV/Å, so either may be a shelf and no true minimum.", "top_above_the_reactants_eV": {"rev-vdW-DF2": 1.14, "r²SCAN+rVV10": 1.18, "optB88-vdW": 1.2, "RPBE": 1.33, "range": "0.19 eV, 16% of their mean size (0.06 eV without RPBE)"}, "reaction_energy_eV": {"rev-vdW-DF2": -0.4, "r²SCAN+rVV10": -0.4, "optB88-vdW": -0.35, "RPBE": -0.16, "range": "0.24 eV, 73% of their mean size (0.05 eV without RPBE)", "signs": "agree"}, "rates": {"about": "By transition-state theory, at kT/h over the highest in free energy of the top and the two sides, with no tunnelling, diffusion or count of equivalent paths. Where two fragments meet, a constant is per site, and is to be multiplied by both coverages. The adsorbate's atoms vibrate harmonically on a rigid slab, with imaginary modes and those under 50 cm⁻¹ raised to that, which understates the entropy of what is loosely bound.", "°C": [200, 300, 400], "forward": {"rev-vdW-DF2_zero_point_change_to_the_top_eV": -0.11, "rev-vdW-DF2_prefactor_over_the_top_at_300_°C_per_s": "1.1e+12", "log10_rate_constant_per_s": {"rev-vdW-DF2": [1.1, 3.0, 4.3], "r²SCAN+rVV10": [0.7, 2.7, 4.0], "optB88-vdW": [0.5, 2.5, 3.9], "RPBE": [-0.9, 1.3, 2.9], "range": [2.0, 1.7, 1.4], "range_without_RPBE": [0.6, 0.5, 0.4]}}, "backward": {"rev-vdW-DF2_zero_point_change_to_the_top_eV": 0.03, "rev-vdW-DF2_prefactor_over_the_top_at_300_°C_per_s": "5.3e+12", "log10_rate_constant_per_s": {"rev-vdW-DF2": [-4.0, -1.1, 1.0], "r²SCAN+rVV10": [-4.4, -1.4, 0.7], "optB88-vdW": [-4.1, -1.2, 0.9], "RPBE": [-3.5, -0.6, 1.4], "range": [0.9, 0.8, 0.7], "range_without_RPBE": [0.4, 0.3, 0.3]}}}, "in_rev-vdW-DF2": {"apart": {"MoO(OH)N*": "Mo to 4 Mo; N to 2 Mo; O to 1 Mo", "MoO2N*": "Mo to 4 Mo; N to 2 Mo; O to 1 Mo (×2)", "H*": "H to 4 Mo"}, "along_the_path": {"before": {"eV_against_the_top_on_the_structures_mesh": -0.93, "parting_O3–H4_Å": 0.97, "bonded": "Mo to 4 Mo; N to 2 Mo; O to 1 Mo (×2)"}, "top": {"eV_against_the_top_on_the_structures_mesh": 0.0, "parting_O3–H4_Å": 1.32, "bonded": "Mo to 4 Mo; N to 2 Mo; O to 1 Mo (×2); H to 1 N"}, "after": {"eV_against_the_top_on_the_structures_mesh": -0.6, "parting_O3–H4_Å": 2.27, "bonded": "Mo to 4 Mo; N to 2 Mo; O to 1 Mo (×2); H to 1 N"}}, "at_the_top": {"bonds_to_the_slab_Å": {"Mo1–Mo(s)": [2.6, 2.72, 3.11, 3.13], "N2–Mo(s)": [2.09, 2.19], "O3–Mo(s)": [2.14], "H4–N(s)": [1.26], "O5–Mo(s)": [2.03]}, "own_bonds_Å": {"Mo1–N2": 1.8, "Mo1–O3": 1.93, "Mo1–O5": 1.85}, "bader_charge_e": -1.16, "bader_charges_e": {"Mo1": 1.59, "N2": -1.18, "O3": -1.09, "H4": 0.51, "O5": -0.99}, "work_function_eV": {"clean": 4.15, "with_it": 4.39}, "d_band_centre_of_the_bonded_atoms_when_clean_eV": -0.3, "largest_move_of_a_slab_atom_Å": 0.24, "wavenumbers_cm-1": "1378i 114 132 174 231 295 329 376 413 430 651 687 803 1056 1342", "structure_Å": "Mo1 0.00 0.00 1.74; N2 -0.12 1.77 1.40; O3 1.76 -0.79 1.86; H4 2.60 0.00 1.22; O5 -1.54 -1.01 1.81; Mo(s) 1.31 2.00 -0.24; Mo(s) -1.60 -0.99 -0.22; Mo(s) 1.33 -1.06 -0.22; Mo(s) -1.45 1.98 -0.19; N(s) 3.02 0.56 0.18"}}, "run_times": ["a search for a fragment's poses with the learned potential PET-MAD (113 atoms): 1,466 s on 16 vCPUs (Intel Xeon).", "a search for a step's saddles with the learned potential PET-MAD (113 atoms): 1,598 s on 16 vCPUs (Intel Xeon).", "rev-vdW-DF2 search for a saddle and its ends in our DFT code, with the learned potential PET-MAD choosing the steps (113 atoms): 4,830 s on 16 vCPUs (AMD EPYC).", "rev-vdW-DF2 relaxation of a slab in our DFT code (108 atoms): 56 s on 16 vCPUs (AMD EPYC).", "rev-vdW-DF2 single point on a slab in our DFT code, with a search for lower electronic states, 3 runs (108 to 113 atoms): 31 to 1,487 s each on 16 vCPUs (AMD EPYC, Intel Xeon).", "r²SCAN+rVV10 single point on a slab in our DFT code, with a search for lower electronic states, 2 runs (108 to 113 atoms): 227 to 431 s each on 16 vCPUs (AMD EPYC, Intel Xeon).", "optB88-vdW single point on a slab in our DFT code, with a search for lower electronic states, 2 runs (108 to 113 atoms): 95 to 130 s each on 16 vCPUs (Intel Xeon).", "RPBE single point on a slab in our DFT code, with a search for lower electronic states, 2 runs (108 to 113 atoms): 99 to 122 s each on 16 vCPUs (AMD EPYC, Intel Xeon).", "searches for saddles and their ends with a learned potential, and not DFT (113 atoms): 22 s on one shared H100.", "rev-vdW-DF2 force constants of an adsorbate by finite differences in our DFT code (113 atoms): 884 s on 16 vCPUs (Intel Xeon)."]}